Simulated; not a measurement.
{"formula": "Ba(OH)Br·2H2O", "space_group": "P4/nmm", "property": "dielectric response", "method": {"name": "r²SCAN perturbation theory for the field, and r²SCAN+rVV10 finite displacements for the vibrations, at 0 K", "program": "dft"}, "notes": ["Any group that turns in the real crystal, and would add to the static permittivity, is held here in one orientation.", "The indices and the reflectance, at normal incidence, hold well below the gap and above the vibrations, and the polarisability is by Clausius and Mossotti's relation. A single permittivity is a mean over directions, and the single index and the reflectance follow from the mean electronic permittivity. The principal indices are listed lowest first, and the birefringence is their spread.", "Tensors have x along a and y in the plane of a and b, and a Born tensor is that of the atom at its site's listed position, with a row for each direction of the field. An element's sites are numbered in the structure's order.", "The listed frequencies are harmonic, at Γ and transverse, with each degenerate set given once. Stability away from Γ wasn't calculated.", "The remaining notes are on the crystal's structure and ground state.", "The gap in r²SCAN+rVV10 is typically 20 to 30% too narrow, by our tests."], "caution": "Some of these results are doubtful; see the notes after them.", "structure": {"origin_choice": 2, "cell": {"a": 4.551, "c": 11.561}, "sites": [["Ba", "2c", 0.25, 0.25, 0.1933], ["O", "2c", 0.25, 0.25, 0.5614], ["O", "4f", 0.75, 0.25, 0.331], ["H", "2c", 0.25, 0.25, 0.4783], ["H", "8i", 0.25, 0.5707, 0.6178], ["Br", "2c", 0.25, 0.25, 0.9015]], "relaxed_in": "r²SCAN+rVV10", "starting_structure": "a measured one, of the deuterated compound, from the Crystallography Open Database"}, "values": {"static_permittivity": 6.81, "electronic_permittivity": 2.89, "ionic_permittivity": 3.92, "refractive_index": 1.7, "principal_refractive_indices": [1.665, 1.717, 1.717], "birefringence": 0.052, "reflectance_below_the_gap": 0.067, "electronic_polarisability_Å3_per_formula_unit": 11.0, "static_permittivity_tensor": [[7.68, 0, 0], [0, 7.68, 0], [0, 0, 5.07]], "electronic_permittivity_tensor": [[2.95, 0, 0], [0, 2.95, 0], [0, 0, 2.77]], "born_charges_e": [{"site": "Ba", "mean": 2.55, "tensor": [[2.62, 0, 0], [0, 2.62, 0], [0, 0, 2.41]]}, {"site": "O1", "mean": -1.58, "tensor": [[-1.76, 0, 0], [0, -1.76, 0], [0, 0, -1.22]]}, {"site": "O2", "mean": -1.53, "tensor": [[-1.32, 0, 0], [0, -1.91, 0], [0, 0, -1.35]]}, {"site": "H1", "mean": 0.3, "tensor": [[0.35, 0, 0], [0, 0.35, 0], [0, 0, 0.19]]}, {"site": "H2", "mean": 0.74, "tensor": [[0.33, 0, 0], [0, 1.33, 0.58], [0, 0.55, 0.57]]}, {"site": "Br", "mean": -1.19, "tensor": [[-1.3, 0, 0], [0, -1.3, 0], [0, 0, -0.97]]}], "infrared_active_frequencies_cm-1": [92, 106, 114, 171, 193, 300, 393, 403, 888, 1046, 1704, 2766, 3114, 3837], "permittivity_that_each_adds": [0.36, 1.44, 0.33, 0.39, 0.29, 0.42, 0.0, 0.27, 0.23, 0.0, 0.01, 0.14, 0.04, 0.0], "other_optical_frequencies_cm-1": [35, 78, 106, 107, 128, 202, 213, 254, 256, 291, 391, 445, 889, 891, 963, 1006, 1161, 1175, 1591, 1627, 1716, 2766, 2845, 2848, 3119, 3839], "highest_polar_longitudinal_frequency_cm-1": 3839}, "ground_state": {"method": "r²SCAN+rVV10", "program": "dft", "energy_above_hull_meV_per_atom": 0, "magnetic_order": "none"}, "notes_on_the_results": {"notes": ["Of the 3.92 that the ions add to the mean permittivity, 1.44 comes from the vibration at 106 cm⁻¹ (kinetic energy 59% O and 30% Ba), 0.42 from that at 300 cm⁻¹ (75% O and 25% H) and 0.39 from that at 171 cm⁻¹ (72% O and 20% Ba). The lowest vibration that adds 0.1 or more is at 92 cm⁻¹ (66% Br, 20% O and 11% Ba), and adds 0.36. The polar vibrations' mean frequency, weighted by what each adds and taken over inverse squares, is 133 cm⁻¹.", "The lowest optical vibration's kinetic energy is 65% Ba, 18% Br and 16% O, and the highest one's 94% H.", "A proton lies in a short hydrogen bond, which harmonic vibrations describe poorly.", "The structure's symmetry forbids piezoelectricity."], "on_the_method": {"known_error": "In our tests against measurements, in r²SCAN, electronic permittivities of main-group and closed-shell compounds were typically 4% too high (65 crystals), and static ones under 20 were 4% off (85, mostly measured at room temperature), but no tested crystal was molecular or hydrogen-bonded."}}, "run_times": {"this_property": ["r²SCAN+rVV10 finite-difference Γ-point phonons with their ground state (20 atoms, 36 k-points): 35 s on 16 vCPUs (AMD EPYC).", "r²SCAN DFPT permittivity and Born charges with their ground state (20 atoms, 36 k-points, further k-points of its own for the field's response): 12 s on 16 vCPUs (AMD EPYC).", "Together these used 13 vCPU-minutes."]}}